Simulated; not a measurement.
{"formula": "Na3Sr3GaP4", "space_group": "P6_3mc", "property": "surface energy and band edges", "of": {"face": "(0 0 0 1)", "terminations": ["3 Na, with 3 P at 0.82 Å beneath it as cut", "P, with 3 Sr at 1.57 Å beneath it as cut"]}, "method": {"name": "r²SCAN+rVV10 on a slab, with HSE06 for the band edges that are marked so", "program": "dft", "known_error": "We haven't tested such a face's values against measurement."}, "notes": ["The cut isn't flat, but goes round some atoms.", "The cut breaks 11.9 Sr–P (3.11 to 3.14 Å) and 8.0 Na–P (3.00 to 3.24 Å) bonds per nm², for the two new faces together.", "The slab's two sides differ, so its energy and stress are their means, and any pair of numbers is in the order of the terminations.", "The slab is bare and stoichiometric. A learned potential (PET-OMat) chose its cut and starting positions, from which r²SCAN+rVV10 relaxed it, with its middle held. A reconstruction may have been missed."], "caution": "Some of these results are doubtful; see the notes after them.", "structure": {"cell": {"a": 9.335, "c": 7.356}, "sites": [["Na", "6c", 0.1342, 0.8658, 0], ["Sr", "6c", 0.4775, 0.5225, 0.3311], ["Ga", "2b", "1/3", "2/3", 0.7061], ["P", "2b", "1/3", "2/3", 0.0445], ["P", "6c", 0.1904, 0.8096, 0.6117]], "relaxed_in": "r²SCAN+rVV10", "starting_structure": "a measured one from the Crystallography Open Database", "slab": {"atoms": 66, "thickness_A": 22.1, "surface_cell": {"a": 9.33, "b": 9.33, "gamma": 120.0}}}, "values": {"mean_surface_energy_J_per_m2": 0.93, "ionisation_energy_eV": null, "electron_affinity_eV": null, "mean_tensile_surface_stress_averaged_over_directions_N_per_m": 0.4, "outer_atoms_move_out_from_slab_middle_A": [{"Na": 0.01}, {"P": -0.3}]}, "ground_state": {"method": "r²SCAN+rVV10", "program": "dft", "energy_above_hull_meV_per_atom": 0, "magnetic_order": "none"}, "notes_on_the_results": {"notes": ["Once relaxed, the slab seems to have an electric field inside, which tilts its levels from one face to the other. So its levels are unreliable, and aren't given as values.", "Relaxing moves Ga atoms by up to 1.1 Å, so the values are of a face that has rearranged, and may no longer end as it was cut.", "Another cut of this face, which the learned potential puts about as low or lower, wasn't calculated to the end or failed a check.", "The remaining notes are on the crystal's structure and ground state.", "At its size, the gap in r²SCAN+rVV10 is typically 20 to 40% too narrow, by our tests, and can be under half the real one."]}, "run_times": {"this_property": ["The learned potential PET-OMat, first guess at the structure, which DFT may not use (22 atoms): 10 s on 4 vCPUs (AMD EPYC).", "The learned potential PET-OMat, screening and relaxations of candidate slabs, 3 runs (at most 128 atoms): from 1.8 min (1 face) to 4.6 min (12 faces) on 16 vCPUs, summing to 9.4 min.", "r²SCAN+rVV10 relaxation in a fixed cell (44 atoms, 6 k-points, cell with vacuum, 4 steps): 46 s on 4 vCPUs (AMD EPYC 9R45).", "r²SCAN+rVV10 single point, 2 runs: 14 s (22 atoms, 3×3×3 k-mesh) and 58 s (44 atoms, 9 k-points, cell with vacuum) on 4 vCPUs (Intel Xeon 6975P-C).", "r²SCAN+rVV10 single point (44 atoms, 30 k-points): 17 s on 16 vCPUs (AMD EPYC).", "r²SCAN+rVV10 relaxation in a fixed cell, 8 runs (cell with vacuum): from 24 s (44 atoms, 4 k-points, 6 steps) to 4.1 min (132 atoms, 6 k-points, 6 steps) on 16 vCPUs (AMD EPYC), summing to 12 min.", "r²SCAN+rVV10 single point, 23 runs: from 15 s (22 atoms, 324 k-points) to 11 min (132 atoms, 24 k-points, cell with vacuum) on 16 vCPUs, summing to 51 min.", "r²SCAN+rVV10 single point, 5 runs: from 21 s (22 atoms, 45 k-points) to 46 s (22 atoms, 60 k-points) on 4 vCPUs (AMD EPYC), summing to 2.6 min.", "r²SCAN+rVV10 single point with band energies, 3 runs (cell with vacuum): from 42 s (66 atoms, 9 k-points, bands at 6 k-points) to 6.0 min (132 atoms, 6 k-points, bands at 14 k-points) on 16 vCPUs (AMD EPYC), summing to 8.2 min.", "r²SCAN+rVV10 single point with band energies, 2 runs (22 atoms, bands at 1 k-point): 19 s (3×3×3 k-mesh) and 22 s (36 k-points) on 4 vCPUs (AMD EPYC).", "HSE06 single point (22 atoms, 36 k-points): 22 s on 32 vCPUs (AMD EPYC).", "HSE06 single point, 3 runs (44 atoms, cell with vacuum): from 42 s (4 k-points) to 3.2 min (9 k-points) on 16 vCPUs (AMD EPYC), summing to 6.0 min.", "Together these used 24 vCPU-hours.", "These runs were for 5 cuts of its faces together."]}}